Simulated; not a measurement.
{"case": "Mo in place of Co at the interface of CoSi₂(001) on Si(001), sevenfold", "method": "The results below are calculated by density functional theory, and not measured. Each follows the name of its functional. The learned potential PET-MAD relaxed 122 starting structures. From its lowest, undistorted sites and displacements of the best, r²SCAN in our DFT code (PAW, 500 eV, Gaussian smearing of 0.1 eV) relaxed 23 to 0.02 eV/Å on a shifted 3×3 k-mesh, and gave the listed sites' values on 6×6. The slab has a dipole correction. Its two ends are held, at the distance that PET-MAD's relaxation or else the clean cell gave, unless r²SCAN's stress across it was over 0.3 GPa and so reset that. HSE06, also in our DFT code, ran on the whole cell at r²SCAN's structures. Its value is its difference from r²SCAN on 4×4, added to r²SCAN's. Taking that on 3×3 instead moves the energies and shifts that are given by up to 0.03 eV. For 3 of HSE06's sites our DFT code warned that a state with a gap or unpaired electrons might lie lower, which wasn't pursued. Band edges are the bulk crystal's in the same functional, placed in the cell by the potential at its atoms. For the lower density, only each region's lowest site, and any undistorted rival of a distorted one, were relaxed again by r²SCAN in a wider cell, with spin where they had it and values on 3×3. The meshes leave a change of under about 0.03 eV between the densities unresolved. A site has spin only where a moment is given. Nothing has spin–orbit coupling.", "check_against_measurements": "This method failed its check against measurements: r²SCAN missed 14 segregation and partition energies at silicides and germanides by 0.46 eV (root mean square), against 0.28 eV for guessing zero, though nearly all of those rest on one study each and about half weren't at equilibrium. Its shifts at the lowest site missed 22 measured changes in the effective barrier, mostly at unknown densities of dopant, by 0.26 eV, against 0.29 eV for guessing no change, and had the right sign for only 11 of the 15 that were 0.1 eV or more. No measurement tested the segregation energy from the semiconductor's interior, which site is lowest, the barriers themselves, or any value in HSE06 or at the lower density.", "numerical_checks": "In 24 cases at contacts, r²SCAN single points in VASP came within 0.08 eV of our DFT code's for one segregation energy each and any shift, and a finer k-mesh moved those by up to 0.04 eV. A longer search found no lower site for that energy but for a form of Se in Si that only a dense sheet can take. A slab thinner by a fifth moved four dopants' energies at one contact by up to 0.07 eV from the semiconductor's interior and 0.13 eV from the metal's.", "limits": "This is one ordered interface at 0 K, with one dopant atom in each cell. It has no steps, dislocations, vacancies, clusters or second phases, which can dominate a real sample, and nothing tests whether so much of the dopant would dissolve.", "interface": "Calculated figures here are r²SCAN's, unless another method is named. CoSi₂ (fluorite type, space group Fm-3m, with a = 5.32 Å before straining) is laid with its (001) face on Si(001), and its [1 0 0] direction along the semiconductor's [1 0 0]. The semiconductor has r²SCAN's own lattice, and the contact is strained to fit it, by +2.4% both along that direction and across it. That leaves it under a mean tension of 3.8 GPa, which a relaxed film lacks. That stress lowers a dopant's energy inside the contact by about 0.12 eV for each 5 Å³ that it adds, and does the opposite for one that shrinks the crystal. The Si ends in a plane of 4 Si, with 2 bonds between those atoms. The next plane has 4 Co, and the one over it 8 Si. The bonds from the semiconductor to the contact, up to 1.2 times the sum of the covalent radii, are 12 Si–Co of 2.31 to 2.33 Å and 4 Si–Si of 2.48 Å. Each Co atom at the interface has seven Si neighbours. The slab has 30 Å of the semiconductor under 14 Å of the contact. The contact's far face is held on the strained crystal's sites, and is bare. Hydrogen closes every bond of the semiconductor's far face. The learned potential PET-MAD searched over where each crystal ends and how the two lie, with single atoms of Co and Si added or removed, and r²SCAN relaxed 10 of its lowest structures. This one was picked for its whole plane of sevenfold Co, and lay about 0.1 J/m² over the lowest. Short anneals with that potential then found no lower arrangement of the same atoms. The search may have missed a lower structure, and kept only abrupt ones, so any mixing or further reaction of the two crystals is left out. The structure wasn't compared with a measured one.", "definitions": "The segregation energy is that of the cell with Mo on the lowest site found at the interface, less that with it on the lowest found in one side's interior, both in place of Co. It is negative where the dopant prefers the interface, which reaches from about 3.8 Å under the boundary to 3.8 Å over it. The boundary is the height at which Si, below, meets CoSi₂. The energies in sites count from that lowest site at the interface. Every cell is neutral and has one dopant, so in an interior too the dopants form a sheet. Its carriers can pass to the other side, 1 to 2 nm away, so that reference isn't a bulk crystal's at a set Fermi level. The shift is the doped cell's barrier for electrons less the clean cell's, from the electrostatic potential at the deep atoms of each side, so that it includes any band bending in the first 1 to 2 nm. The barrier for holes changes by as much the other way. A barrier lies between the Fermi level and a band edge of bulk Si, and is negative where the Fermi level is in that band. Mo was also tried in place of Si or as an interstitial, with DFT only where the potential put that near the lowest. Sites that replace different atoms are compared at the chemical potentials that the crystals Si and CoSi₂ set.", "warnings": ["In r²SCAN the fit leaves CoSi₂ under a mean tension of 3.8 GPa, which can move a misfitting dopant's energy there by tenths of an eV from a relaxed film's.", "Some of these results are doubtful; see the notes after them."], "dopant_density_in_1e14_per_cm2": 1.69, "segregation_energy_eV": {"from the interior of CoSi₂": {"r2SCAN": -0.88, "HSE06": -0.68}}, "electron_barrier_shift_eV": {"r2SCAN": -0.09, "HSE06": -0.11}, "lowest_site_at_the_interface": {"relaxed_in": "r2SCAN", "place": "the first atomic layer of CoSi₂", "sort": "in place of Co", "height_over_the_boundary_A": 0.7, "neighbours": "7 Si at 2.41 to 2.57 Å", "replaces_atom": 101, "moved_off_that_site_A": 0.5}, "barriers_eV": {"r2SCAN": {"clean": {"for electrons": 0.49, "for holes": 0.28}, "doped": {"for electrons": 0.4, "for holes": 0.37}}, "HSE06": {"clean": {"for electrons": 0.68, "for holes": 0.47}, "doped": {"for electrons": 0.57, "for holes": 0.58}}}, "at_a_lower_density_in_r2SCAN": {"dopant_density_in_1e14_per_cm2": 0.84, "segregation_energy_eV": {"from the interior of CoSi₂": -0.58}, "electron_barrier_shift_eV": -0.05, "neighbours_at_the_interface": "7 Si at 2.41 to 2.57 Å"}, "over_all_sorts_of_site_in_r2SCAN": {"lowest_sort": {"at the interface": "as an interstitial", "inside Si": "as an interstitial", "inside CoSi₂": "as an interstitial"}, "segregation_energy_eV": {"from the interior of Si": -2.29, "from the interior of CoSi₂": -0.04}, "electron_barrier_shift_eV": -0.02}, "sites": [{"relaxed_in": "r2SCAN", "place": "the interior of Si", "sort": "as an interstitial", "height_over_the_boundary_A": -16.8, "neighbours": "10 Si at 2.43 to 2.76 Å", "counts_as_the_interface": false, "energy_eV": {"r2SCAN": 2.21}, "raises_the_upper_ends_levels_against_the_lowers_by_eV": {"r2SCAN": 0.14}}, {"relaxed_in": "r2SCAN", "place": "the first atomic layer of CoSi₂", "sort": "in place of Co", "height_over_the_boundary_A": 0.7, "neighbours": "7 Si at 2.41 to 2.57 Å", "replaces_atom": 101, "moved_off_that_site_A": 0.5, "counts_as_the_interface": true, "energy_eV": {"r2SCAN": 0.0, "HSE06": 0.0}, "electron_barrier_shift_eV": {"r2SCAN": -0.09, "HSE06": -0.11}}, {"relaxed_in": "r2SCAN", "place": "the first atomic layer of CoSi₂", "sort": "in place of Co", "height_over_the_boundary_A": 0.8, "neighbours": "7 Si at 2.36 to 2.63 Å", "replaces_atom": 101, "moved_off_that_site_A": 0.5, "largest_move_of_another_atom_A": 0.6, "counts_as_the_interface": true, "energy_eV": {"r2SCAN": 0.34}, "electron_barrier_shift_eV": {"r2SCAN": -0.1}}, {"relaxed_in": "r2SCAN", "place": "the third atomic layer of CoSi₂", "sort": "in place of Co", "height_over_the_boundary_A": 2.4, "neighbours": "8 Si at 2.39 to 2.65 Å", "replaces_atom": 111, "moved_off_that_site_A": 0.6, "counts_as_the_interface": true, "energy_eV": {"r2SCAN": 0.53}, "electron_barrier_shift_eV": {"r2SCAN": -0.02}}, {"relaxed_in": "r2SCAN", "place": "the third atomic layer of CoSi₂", "sort": "in place of Co", "height_over_the_boundary_A": 2.6, "neighbours": "8 Si at 2.42 to 2.88 Å and 2 Co at 3.16 Å", "replaces_atom": 111, "moved_off_that_site_A": 0.7, "largest_move_of_another_atom_A": 0.8, "counts_as_the_interface": true, "energy_eV": {"r2SCAN": 0.33}, "electron_barrier_shift_eV": {"r2SCAN": -0.01}}, {"relaxed_in": "r2SCAN", "place": "the interface", "sort": "as an interstitial", "height_over_the_boundary_A": 3.1, "neighbours": "8 Si at 2.46 to 2.51 Å and 6 Co at 2.64 to 2.74 Å", "counts_as_the_interface": true, "energy_eV": {"r2SCAN": -0.07, "HSE06": -0.2}, "electron_barrier_shift_eV": {"r2SCAN": -0.02, "HSE06": -0.01}}, {"relaxed_in": "r2SCAN", "place": "the interior of CoSi₂", "sort": "in place of Co", "height_over_the_boundary_A": 7.8, "neighbours": "8 Si at 2.37 to 2.63 Å", "replaces_atom": 131, "moved_off_that_site_A": 0.5, "counts_as_the_interface": false, "energy_eV": {"r2SCAN": 0.88, "HSE06": 0.68}}, {"relaxed_in": "r2SCAN", "place": "the interior of CoSi₂", "sort": "in place of Co", "height_over_the_boundary_A": 8.3, "neighbours": "8 Si at 2.40 to 2.69 Å and 1 Co at 3.14 Å", "replaces_atom": 131, "moved_off_that_site_A": 0.6, "counts_as_the_interface": false, "energy_eV": {"r2SCAN": 1.04}}, {"relaxed_in": "r2SCAN", "place": "the interior of CoSi₂", "sort": "as an interstitial", "height_over_the_boundary_A": 8.4, "neighbours": "8 Si at 2.46 to 2.51 Å and 6 Co at 2.62 to 2.73 Å", "counts_as_the_interface": false, "energy_eV": {"r2SCAN": -0.03}}], "change_in_an_electrons_potential_energy": {"about": "In r²SCAN, with the dopant on that lowest site: the median over the other atoms in slices of 4 Å, against the deep atoms of Si.", "height_over_the_boundary_A": [-30, -26, -22, -18, -14, -10, -6, -2, 2, 6, 10, 14], "eV": [0.0, 0.0, 0.0, 0.0, 0.0, 0.0, -0.01, -0.01, -0.04, 0.06, 0.09, 0.09]}, "structures": {"about": "Cartesian positions in Å, both relaxed in r²SCAN. The doped one has the lowest site at the interface, and began from PET-MAD's relaxed structure. Atoms count from 1.", "cell": [[7.6993, 0.0, 0.0], [0.0, 7.6993, 0.0], [0.0, 0.0, 59.48]], "boundary_z": 38.18, "held_atoms": [1, 2, 9, 10, 17, 18, 25, 26, 33, 34, 35, 36, 37, 38, 39, 40, 146, 147, 148, 154, 155, 156, 162, 163, 164, 170, 171, 172], "clean": ["Si 1.599 5.771 7.873", "Si 1.946 7.696 9.159", "Si 3.868 3.846 10.517", "Si 3.832 5.771 11.877", "Si 5.757 1.921 13.237", "Si 5.760 3.846 14.598", "Si 7.685 7.695 15.959", "Si 7.686 1.921 17.321", "Si 1.598 1.921 7.873", "Si 1.947 3.846 9.159", "Si 3.867 7.696 10.517", "Si 3.832 1.921 11.877", "Si 5.757 5.771 13.238", "Si 5.760 7.696 14.598", "Si 7.686 3.845 15.959", "Si 7.686 5.770 17.320", "Si 5.449 5.771 7.873", "Si 5.796 7.695 9.159", "Si 0.018 3.846 10.518", "Si 7.681 5.771 11.877", "Si 1.907 1.921 13.237", "Si 1.911 3.846 14.598", "Si 3.836 7.695 15.959", "Si 3.837 1.921 17.321", "Si 5.449 1.921 7.873", "Si 5.797 3.846 9.158", "Si 0.018 7.695 10.518", "Si 7.681 1.921 11.877", "Si 1.907 5.771 13.238", "Si 1.911 7.696 14.598", "Si 3.836 3.845 15.959", "Si 3.837 5.770 17.320", "H 0.125 5.770 7.671", "H 2.165 5.771 6.500", "H 2.165 1.922 6.500", "H 0.125 1.922 7.671", "H 3.975 5.770 7.671", "H 6.015 5.771 6.500", "H 3.975 1.921 7.671", "H 6.015 1.921 6.500", "Si 1.912 5.770 18.681", "Si 1.913 7.694 20.043", "Si 3.838 3.846 21.404", "Si 3.840 5.770 22.767", "Si 5.765 1.920 24.123", "Si 5.766 3.842 25.487", "Si 7.691 7.698 26.848", "Si 7.692 1.920 28.217", "Si 1.918 5.770 29.559", "Si 1.920 7.683 30.931", "Si 3.845 3.857 32.292", "Si 1.912 1.920 18.682", "Si 1.913 3.846 20.042", "Si 3.838 7.694 21.404", "Si 3.840 1.920 22.763", "Si 5.765 5.770 24.129", "Si 5.766 7.697 25.487", "Si 7.691 3.841 26.848", "Si 7.692 5.770 28.201", "Si 1.918 1.920 29.581", "Si 1.920 3.857 30.931", "Si 3.845 7.683 32.292", "Si 5.762 5.770 18.681", "Si 5.763 7.694 20.043", "Si 7.688 3.846 21.404", "Si 7.689 5.770 22.767", "Si 1.915 1.920 24.123", "Si 1.916 3.842 25.487", "Si 3.841 7.699 26.848", "Si 3.843 1.920 28.217", "Si 5.768 5.770 29.559", "Si 5.769 7.682 30.931", "Si 7.694 3.857 32.292", "Si 5.762 1.921 18.682", "Si 5.763 3.846 20.043", "Si 7.688 7.694 21.404", "Si 7.689 1.920 22.763", "Si 1.915 5.770 24.128", "Si 1.916 7.697 25.487", "Si 3.842 3.841 26.848", "Si 3.843 5.770 28.201", "Si 5.768 1.920 29.581", "Si 5.769 3.857 30.931", "Si 7.694 7.683 32.292", "Si 3.846 5.770 33.680", "Si 5.771 1.920 34.978", "Si 5.773 3.821 36.381", "Si 7.698 0.709 37.637", "Si 3.846 1.920 33.625", "Si 5.771 5.770 35.058", "Si 5.773 0.019 36.381", "Si 7.698 3.131 37.637", "Si 7.696 5.770 33.680", "Si 1.921 1.920 34.978", "Si 1.923 3.821 36.381", "Si 3.848 0.709 37.637", "Si 7.696 1.920 33.625", "Si 1.921 5.770 35.058", "Si 1.923 0.019 36.381", "Si 3.848 3.131 37.637", "Co 5.773 3.785 38.724", "Si 7.698 3.821 40.020", "Si 5.776 5.769 39.961", "Co 3.849 1.920 41.366", "Si 5.774 1.919 42.620", "Si 3.850 3.871 42.597", "Co 1.926 7.679 43.889", "Co 5.773 0.054 38.724", "Si 7.698 0.018 40.020", "Si 5.774 1.920 40.096", "Co 3.851 5.769 41.255", "Si 5.775 5.769 42.556", "Si 3.850 7.667 42.597", "Co 1.926 3.858 43.888", "Co 1.924 3.786 38.724", "Si 3.849 3.821 40.020", "Si 1.926 5.769 39.961", "Co 7.699 1.919 41.366", "Si 1.925 1.919 42.620", "Si 7.700 3.871 42.597", "Co 5.775 7.679 43.889", "Co 1.924 0.054 38.724", "Si 3.849 0.018 40.020", "Si 1.925 1.920 40.096", "Co 7.700 5.769 41.256", "Si 1.926 5.769 42.556", "Si 7.700 7.667 42.597", "Co 5.775 3.858 43.888", "Si 3.850 -0.003 45.192", "Si 1.925 1.919 45.200", "Co 7.700 5.769 46.493", "Si 3.850 3.841 45.192", "Si 1.925 5.769 45.202", "Co 7.700 1.919 46.500", "Si 7.700 -0.003 45.192", "Si 5.775 1.919 45.200", "Co 3.850 5.769 46.493", "Si 7.700 3.841 45.192", "Si 5.775 5.769 45.202", "Co 3.850 1.919 46.500", "Si 1.925 5.768 47.794", "Si 7.699 7.688 47.800", "Co 5.775 3.844 49.102", "Si 7.699 3.842 50.396", "Si 5.774 5.768 50.394", "Co 3.849 1.918 51.686", "Si 5.774 1.919 52.980", "Si 3.849 3.843 52.980", "Si 1.925 1.919 47.794", "Si 7.699 3.849 47.800", "Co 5.775 7.693 49.102", "Si 7.699 7.694 50.396", "Si 5.774 1.919 50.393", "Co 3.849 5.768 51.686", "Si 5.774 5.768 52.980", "Si 3.849 7.693 52.980", "Si 5.775 5.768 47.794", "Si 3.850 7.688 47.800", "Co 1.925 3.844 49.102", "Si 3.850 3.842 50.396", "Si 1.924 5.768 50.394", "Co 0.000 1.918 51.686", "Si 1.924 1.919 52.980", "Si 0.000 3.843 52.980", "Si 5.775 1.919 47.795", "Si 3.850 3.849 47.800", "Co 1.925 7.693 49.102", "Si 3.850 7.694 50.396", "Si 1.924 1.919 50.393", "Co 0.000 5.768 51.686", "Si 1.924 5.768 52.980", "Si 0.000 7.693 52.980"], "doped": ["Si 1.599 5.771 7.791", "Si 1.946 7.696 9.077", "Si 3.868 3.851 10.437", "Si 3.831 5.777 11.798", "Si 5.757 1.931 13.160", "Si 5.760 3.857 14.522", "Si 7.685 7.711 15.884", "Si 7.685 1.938 17.247", "Si 1.598 1.921 7.792", "Si 1.947 3.846 9.077", "Si 3.867 7.700 10.437", "Si 3.832 1.927 11.798", "Si 5.757 5.781 13.160", "Si 5.760 7.707 14.522", "Si 7.685 3.861 15.884", "Si 7.685 5.787 17.246", "Si 5.449 5.771 7.791", "Si 5.796 7.695 9.077", "Si 0.018 3.851 10.438", "Si 7.681 5.777 11.799", "Si 1.907 1.931 13.160", "Si 1.910 3.857 14.522", "Si 3.835 7.711 15.884", "Si 3.836 1.938 17.247", "Si 5.449 1.921 7.791", "Si 5.797 3.846 9.077", "Si 0.017 7.700 10.438", "Si 7.681 1.927 11.798", "Si 1.907 5.781 13.160", "Si 1.910 7.707 14.522", "Si 3.835 3.861 15.884", "Si 3.836 5.787 17.246", "H 0.125 5.770 7.589", "H 2.165 5.771 6.418", "H 2.165 1.922 6.419", "H 0.125 1.922 7.589", "H 3.975 5.770 7.589", "H 6.015 5.771 6.418", "H 3.975 1.921 7.589", "H 6.015 1.921 6.418", "Si 1.911 5.792 18.609", "Si 1.912 7.717 19.971", "Si 3.837 3.873 21.334", "Si 3.838 5.798 22.698", "Si 5.763 1.953 24.057", "Si 5.763 3.876 25.421", "Si 7.688 7.735 26.783", "Si 7.689 1.959 28.152", "Si 1.915 5.814 29.500", "Si 1.915 7.731 30.871", "Si 3.841 3.902 32.231", "Si 1.911 1.942 18.609", "Si 1.912 3.868 19.971", "Si 3.837 7.721 21.334", "Si 3.838 1.949 22.694", "Si 5.763 5.802 24.061", "Si 5.763 7.730 25.421", "Si 7.689 3.879 26.783", "Si 7.690 5.809 28.139", "Si 1.915 1.964 29.517", "Si 1.915 3.899 30.870", "Si 3.842 7.736 32.231", "Si 5.761 5.792 18.608", "Si 5.762 7.717 19.971", "Si 7.687 3.873 21.334", "Si 7.687 5.798 22.698", "Si 1.913 1.952 24.056", "Si 1.914 3.876 25.420", "Si 3.839 7.735 26.783", "Si 3.839 1.959 28.152", "Si 5.765 5.812 29.497", "Si 5.765 7.728 30.868", "Si 7.689 3.902 32.231", "Si 5.761 1.942 18.609", "Si 5.762 3.868 19.971", "Si 7.686 7.721 21.334", "Si 7.687 1.949 22.695", "Si 1.913 5.802 24.060", "Si 1.914 7.730 25.421", "Si 3.838 3.880 26.783", "Si 3.839 5.809 28.139", "Si 5.764 1.963 29.516", "Si 5.765 3.898 30.868", "Si 7.688 7.737 32.231", "Si 3.838 5.819 33.613", "Si 5.765 1.956 34.932", "Si 5.768 3.886 36.305", "Si 7.708 0.751 37.581", "Si 3.839 1.971 33.573", "Si 5.766 5.833 34.986", "Si 5.767 0.064 36.341", "Si 7.695 3.132 37.580", "Si 7.694 5.820 33.613", "Si 1.917 1.964 34.929", "Si 1.918 3.874 36.325", "Si 3.828 0.753 37.582", "Si 7.692 1.971 33.574", "Si 1.917 5.815 34.994", "Si 1.918 0.053 36.329", "Si 3.839 3.134 37.583", "Mo 5.769 4.280 38.828", "Si 7.826 3.726 40.076", "Si 5.770 6.312 40.120", "Co 3.814 1.905 41.387", "Si 5.769 1.902 42.618", "Si 3.845 3.875 42.609", "Co 1.922 7.642 43.866", "Co 5.768 0.255 38.693", "Si 7.750 0.094 39.983", "Si 5.770 2.064 40.107", "Co 3.883 5.751 41.168", "Si 5.771 5.753 42.588", "Si 3.844 7.646 42.592", "Co 1.922 3.870 43.880", "Co 1.917 3.844 38.659", "Si 3.710 3.728 40.074", "Si 1.922 5.818 39.889", "Co 7.725 1.905 41.388", "Si 1.920 1.908 42.639", "Si 7.698 3.875 42.609", "Co 5.771 7.660 43.883", "Co 1.919 0.068 38.665", "Si 3.787 0.093 39.983", "Si 1.919 1.920 40.034", "Co 7.659 5.751 41.167", "Si 1.921 5.757 42.499", "Si 7.699 7.646 42.592", "Co 5.772 3.850 43.884", "Si 3.843 -0.017 45.190", "Si 1.922 1.907 45.187", "Co 7.698 5.760 46.495", "Si 3.843 3.832 45.194", "Si 1.922 5.760 45.201", "Co 7.696 1.909 46.490", "Si 7.700 -0.017 45.190", "Si 5.772 1.908 45.191", "Co 3.846 5.760 46.495", "Si 7.700 3.832 45.194", "Si 5.772 5.761 45.207", "Co 3.848 1.909 46.490", "Si 1.923 5.764 47.796", "Si 7.699 7.684 47.797", "Co 5.773 3.838 49.095", "Si 7.700 3.841 50.394", "Si 5.774 5.765 50.399", "Co 3.849 1.918 51.686", "Si 5.774 1.919 52.980", "Si 3.850 3.843 52.980", "Si 1.923 1.913 47.790", "Si 7.700 3.836 47.799", "Co 5.773 7.691 49.098", "Si 7.699 7.693 50.394", "Si 5.774 1.916 50.398", "Co 3.849 5.768 51.686", "Si 5.774 5.768 52.980", "Si 3.850 7.693 52.980", "Si 5.772 5.767 47.800", "Si 3.847 7.684 47.797", "Co 1.924 3.838 49.099", "Si 3.847 3.841 50.394", "Si 1.924 5.765 50.401", "Co 0.000 1.918 51.686", "Si 1.924 1.919 52.980", "Si 0.000 3.843 52.980", "Si 5.772 1.913 47.791", "Si 3.846 3.836 47.799", "Co 1.923 7.688 49.099", "Si 3.847 7.693 50.394", "Si 1.924 1.916 50.398", "Co 0.000 5.768 51.686", "Si 1.924 5.768 52.980", "Si 0.000 7.693 52.980"]}, "notes_on_the_results": {"warnings": ["Inside CoSi₂, r²SCAN puts Mo 0.91 eV lower as an interstitial, so the main value from there isn't counted from its lowest site.", "In r²SCAN the segregation energy from CoSi₂ changes by +0.30 eV at the lower density, so the main value isn't a lone dopant's."]}, "run_times": ["r²SCAN relaxation in our DFT code, 34 runs (172 to 344 atoms): 128 to 796 s each on 16 vCPUs (AMD EPYC, Intel Xeon).", "search of the dopant's sites with the learned potential PET-MAD (172 atoms): 568 s on 16 vCPUs (AMD EPYC).", "r²SCAN single point in our DFT code, 24 runs (2 to 344 atoms): 3 to 709 s each on 16 vCPUs (AMD EPYC).", "run in our DFT code that needed a larger machine, 3 runs (172 atoms): 379 to 458 s each on 32 vCPUs (AMD EPYC).", "HSE06 single point in our DFT code, 4 runs (172 to 173 atoms): 416 to 622 s each on 60 vCPUs (Intel Xeon).", "HSE06 single point in our DFT code, 4 runs (172 to 173 atoms): 307 to 423 s each on 32 vCPUs (AMD EPYC).", "HSE06 single point in our DFT code (2 atoms): 7 s on 16 vCPUs (AMD EPYC).", "HSE06 single point in our DFT code (3 atoms): 41 s on 16 vCPUs (AMD EPYC).", "r²SCAN band edges of a bulk crystal in our DFT code, 2 runs (2 atoms): 5 s each on 16 vCPUs (AMD EPYC).", "HSE06 band edges of a bulk crystal in our DFT code (2 atoms): 7 s on 16 vCPUs (AMD EPYC)."]}